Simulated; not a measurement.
{"formula": "CaLa3Y3Se8", "space_group": "R-3m", "property": "optical response and colour of a metal", "method": {"name": "r²SCAN+rVV10", "program": "dft", "known_error": "In our tests on 21 metals, its reflectance near 633 nm missed the measured one by 4 percentage points in the median, but by 19 to 28 in copper, TiN and AuAl₂, and in an earlier test by 38 in VN."}, "notes": ["The spectrum is that of independent particles, without local fields or spin–orbit coupling. The free electrons' damping isn't calculated, but taken as 0.1 eV. The transitions between bands are smeared by 0.1 eV, and their lifetimes, which would smooth peaks and dips, are left out.", "A reflectance is a flat surface's at normal incidence, and the colour is that of its mirror reflection in daylight. They and ε are means over polarisations. The film is free-standing and has that mean ε, and the sunlight is AM1.5G. The sphere is far smaller than the wavelength, and a value for a range is a mean over photon energy. The dip is the lowest clear local minimum from 390 to 750 nm, and its place is only rough.", "r²SCAN+rVV10 misplaces the f levels of La, so the transitions from or to them are unreliable.", "The lowest plasmon is taken as the first energy at which ε₁ rises through zero with an ε₂ under 2, or under 5 if that zero is sharp. The strongest peak of energy loss can lie far higher."], "values": {"unscreened_plasma_energy_of_free_electrons_eV": 3.96, "least_unscreened_plasma_energy_over_polarisations_eV": 3.87, "polarisation_of_plasmon_and_onset": "none, as they are those of the mean ε", "lowest_plasmon_eV": 1.72, "interband_onset_eV": null, "width_of_clear_window_above_plasmon_eV": 0.0, "reflectance_percent": {"450 nm": 12, "550 nm": 10, "633 nm": 11, "650 nm": 11}, "permittivity_at_633_nm": {"ε1": 1.5, "ε2": 2.2}, "dip_in_reflectance": {"wavelength_nm": 510, "reflectance_percent": 9}, "interband_ε2": {"0.5 eV": 3.2, "0.75 eV": 1.3, "1 eV": 1.8, "1.25 eV": 4.3, "1.5 eV": 1.8, "2 eV": 2.0, "3 eV": 0.63, "5 eV": 7.1}, "colour_CIELAB": {"L*": 39, "a*": 7, "b*": -3, "C*": 7}, "sunlight_absorbed_by_an_opaque_piece_percent": 61, "daylight_through_a_10_nm_film_percent": 82, "width_of_hyperbolic_range_eV": 0.0, "absorption_of_a_small_sphere_in_water_um2_per_um3": {"400 to 700 nm": 9.3, "700 to 1350 nm": 29}, "mean_interband_ε2_from_800_to_2500_nm": 2.3}, "structure": {"cell": {"a": 8.272, "c": 20.679}, "sites": [["Ca", "3a", 0, 0, 0], ["La", "9d", 0.5, 0, 0.5], ["Y", "9e", 0.5, 0, 0], ["Se", "6c", 0, 0, 0.256], ["Se", "18h", 0.163, 0.837, 0.5875]], "relaxed_in": "r²SCAN+rVV10", "starting_structure": "a calculated one from the Alexandria database"}, "ground_state": {"method": "r²SCAN+rVV10", "program": "dft", "energy_above_hull_meV_per_atom": 19, "magnetic_order": "none"}, "notes_on_the_results": {"notes": ["The free electrons' plasma energy is 3.96 eV (4.0 across c and 3.9 along c). With the transitions between bands, the lowest plasmon lies at 1.72 eV, where the mean ε₁ rises through zero and ε₂, with the free electrons' part, is 1.8. By axis, the lowest plasmons are: 1.70 eV across c and 1.76 eV along c.", "Up to 8 eV, the mean ε₂ of the transitions between bands has local peaks of 4.3 at 1.2 eV, 2.0 at 2.0 eV and 9.0 at 5.6 eV. It is already over 1 at 0.3 eV, the lowest energy that is looked at, so no onset is given. But it falls under 1 higher up. Counting only energies below 5 eV, it stays there longest from 2.61 eV, and that stretch ends at 3.27 eV. It is over 1 at the plasmon, so no clear window, in which it would stay under 1, opens there.", "At 633 nm, depending on the polarisation, it reflects 13% across c and 8% along c, a contrast of 5 points.", "Between 0.5 and 5 eV, a small sphere of it in water absorbs with its most prominent peak at 1.48 eV, where its cross-section for each volume is 63 μm² per μm³ and ε is −2.9 + 2.4i. The sphere's plasmon needs ε₁ near −3.5 and a small ε₂.", "From 6.73 eV to 7.17 eV, ε₁ is negative for one polarisation and positive for another, and that is the widest of several such stretches. But to count as hyperbolic it has to be larger in size than ε₂ in both, and no such range is 0.05 eV wide. Within that stretch it comes nearest at 6.84 eV, where ε is 0.37 + 6.4i across c and −0.20 + 6.8i along c."]}, "run_times": {"this_property": ["r²SCAN+rVV10 single point with independent-particle optics (15 atoms, 196 k-points, 271 bands, k·p interpolation between the k-points): 80 s on 16 vCPUs (AMD EPYC)."]}}